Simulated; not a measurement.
{"formula": "Pb2O3", "space_group": "Pnma", "property": "phonon spectrum", "method": {"name": "harmonic phonons by finite displacements in r²SCAN", "program": "Our DFT code for the forces and phonopy 4.13 for the interpolation, with our own scripts for the force constants and sums", "known_error": "In our tests of r²SCAN, 11 of 136 crystals with a measured structure had an imaginary mode, and in 7 crystals whose lowest mode was at 20i to 73i cm⁻¹, VASP's lay within 9 cm⁻¹ of it."}, "notes": ["The force constants are from frozen waves at 8 distinct wavevectors, on a superlattice that is at least 11 Å across.", "The LO–TO splitting is from Born charges and ε∞ found by perturbation theory in our DFT code with r²SCAN.", "The zone's boundary is listed only where a wave doubles the cell.", "The dispersion's lines are in the reciprocal axes of the conventional cell, and run from Γ up to the wave that doubles the primitive cell. A point with * is interpolated, which is least sure for the lowest branches, and can make a real mode imaginary. At ζ = 0 the longitudinal modes have their shift for that direction.", "A negative frequency is an imaginary one.", "Wavevectors q are in the reciprocal axes of the conventional cell.", "The vibrations are calculated without spin–orbit coupling, which can shift them with such heavy atoms."], "caution": "Some of these results are doubtful; see the notes after them.", "structure": {"cell": {"a": 6.019, "b": 8.48, "c": 5.877}, "sites": [["Pb", "4a", 0, 0, 0], ["Pb", "4c", 0.0369, 0.25, 0.4972], ["O", "4c", 0.4715, 0.25, 0.5945], ["O", "8d", 0.1974, 0.5427, 0.6909]], "relaxed_in": "r²SCAN", "starting_structure": "a calculated one from the Open Quantum Materials Database"}, "values": {"has_imaginary_modes": true, "most_imaginary_frequency_cm-1": -53, "most_imaginary_at": "Γ", "highest_frequency_cm-1": 571, "optical_frequencies_at_gamma_cm-1": [-53, 30, 52, 56, 56, 57, 58, 61, 65, 73, 74, 78, 80, 85, 90, 122, 126, 127, 133, 137, 144, 153, 155, 157, 160, 166, 171, 181, 182, 186, 196, 203, 228, 241, 253, 258, 276, 277, 277, 286, 299, 320, 322, 327, 335, 339, 358, 364, 476, 480, 491, 496, 503, 504, 516, 559, 571], "frequencies_at_zone_boundary_cm-1": {"q = (0, 1/2, 1/2)": [-32, -32, 26, 26, 51, 51, 52, 52, 56, 56, 56, 56, 77, 77, 108, 108, 111, 111, 122, 122, 126, 126, 135, 135, 144, 144, 158, 158, 164, 164, 170, 170, 190, 190, 192, 192, 264, 264, 265, 265, 293, 293, 296, 296, 361, 361, 372, 372, 427, 427, 433, 433, 438, 438, 444, 444, 566, 566, 567, 567], "q = (1/2, 0, 0)": [-23, -23, 41, 41, 48, 48, 52, 52, 52, 52, 66, 66, 78, 78, 107, 107, 119, 119, 122, 122, 122, 122, 132, 132, 135, 135, 159, 159, 166, 166, 172, 172, 206, 206, 215, 215, 259, 259, 280, 280, 290, 290, 295, 295, 321, 321, 365, 365, 393, 393, 439, 439, 446, 446, 486, 486, 556, 556, 565, 565], "q = (1/2, 1/2, 1/2)": [-8, -8, -8, -8, 53, 53, 53, 53, 61, 61, 61, 61, 82, 82, 82, 82, 100, 100, 100, 100, 130, 130, 130, 130, 158, 158, 158, 158, 176, 176, 176, 176, 196, 196, 196, 196, 269, 269, 269, 269, 294, 294, 294, 294, 365, 365, 365, 365, 411, 411, 411, 411, 493, 493, 493, 493, 551, 551, 551, 551], "q = (1/2, 0, 1/2)": [18, 18, 37, 37, 41, 41, 47, 47, 53, 53, 79, 79, 80, 80, 90, 90, 91, 91, 120, 120, 125, 125, 132, 132, 136, 136, 155, 155, 175, 175, 189, 189, 194, 194, 207, 207, 271, 271, 273, 273, 290, 290, 295, 295, 341, 341, 367, 367, 367, 367, 482, 482, 494, 494, 496, 496, 523, 523, 558, 558], "q = (0, 0, 1/2)": [29, 29, 35, 35, 36, 36, 45, 45, 61, 61, 67, 67, 74, 74, 84, 84, 117, 117, 120, 120, 122, 122, 129, 129, 136, 136, 158, 158, 171, 171, 173, 173, 185, 185, 209, 209, 271, 271, 276, 276, 292, 292, 292, 292, 359, 359, 376, 376, 387, 387, 435, 435, 436, 436, 484, 484, 556, 556, 569, 569], "q = (1/2, 1/2, 0)": [33, 33, 33, 33, 44, 44, 44, 44, 60, 60, 60, 60, 103, 103, 103, 103, 116, 116, 116, 116, 132, 132, 132, 132, 148, 148, 148, 148, 165, 165, 165, 165, 207, 207, 207, 207, 270, 270, 270, 270, 285, 285, 285, 285, 350, 350, 350, 350, 428, 428, 428, 428, 450, 450, 450, 450, 565, 565, 565, 565], "q = (0, 1/2, 0)": [41, 41, 42, 42, 44, 44, 50, 50, 62, 62, 69, 69, 71, 71, 79, 79, 119, 119, 120, 120, 135, 135, 147, 147, 151, 151, 153, 153, 178, 178, 179, 179, 192, 192, 203, 203, 260, 260, 272, 272, 293, 293, 294, 294, 329, 329, 346, 346, 350, 350, 414, 414, 492, 492, 502, 502, 530, 530, 569, 569]}, "dispersion_cm-1": {"(ζ, 0, 0)": {"ζ = 0": [-53, 0, 0, 0, 30, 52, 56, 57, 58, 58, 61, 65, 73, 74, 80, 85, 90, 96, 122, 126, 127, 133, 137, 146, 153, 157, 160, 166, 171, 176, 182, 186, 196, 203, 228, 241, 253, 258, 276, 277, 277, 283, 291, 299, 320, 322, 327, 335, 339, 363, 364, 476, 480, 496, 503, 504, 516, 553, 559, 571], "ζ = 1/4*": [-38, 5, 27, 35, 49, 51, 51, 53, 54, 56, 62, 64, 67, 85, 88, 94, 94, 100, 121, 125, 127, 133, 139, 142, 148, 149, 154, 155, 170, 171, 181, 181, 200, 204, 224, 226, 256, 258, 277, 281, 281, 282, 297, 305, 312, 324, 355, 364, 365, 366, 376, 450, 473, 484, 490, 496, 547, 554, 558, 570], "ζ = 1/2": [-23, -23, 41, 41, 48, 48, 52, 52, 52, 52, 66, 66, 78, 78, 107, 107, 119, 119, 122, 122, 122, 122, 132, 132, 135, 135, 159, 159, 166, 166, 172, 172, 206, 206, 215, 215, 259, 259, 280, 280, 290, 290, 295, 295, 321, 321, 365, 365, 393, 393, 439, 439, 446, 446, 486, 486, 556, 556, 565, 565]}, "(0, ζ, 0)": {"ζ = 0": [0, 0, 0, 30, 52, 55, 56, 57, 58, 61, 65, 73, 74, 79, 79, 85, 90, 93, 122, 126, 133, 137, 144, 153, 155, 157, 159, 166, 171, 181, 182, 186, 196, 198, 203, 228, 241, 253, 258, 276, 277, 286, 299, 320, 322, 327, 335, 338, 339, 358, 364, 476, 491, 492, 503, 504, 516, 540, 559, 571], "ζ = 1/4*": [21, 23, 35, 40, 52, 52, 54, 56, 57, 58, 61, 64, 76, 77, 80, 85, 104, 104, 123, 125, 131, 137, 143, 153, 153, 154, 158, 163, 170, 180, 181, 183, 193, 194, 202, 214, 249, 261, 265, 275, 280, 288, 297, 308, 327, 332, 332, 343, 356, 359, 364, 459, 491, 492, 502, 503, 521, 537, 563, 571], "ζ = 1/2": [41, 41, 42, 42, 44, 44, 50, 50, 62, 62, 69, 69, 71, 71, 79, 79, 119, 119, 120, 120, 135, 135, 147, 147, 151, 151, 153, 153, 178, 178, 179, 179, 192, 192, 203, 203, 260, 260, 272, 272, 293, 293, 294, 294, 329, 329, 346, 346, 350, 350, 414, 414, 492, 492, 502, 502, 530, 530, 569, 569]}, "(0, 0, ζ)": {"ζ = 0": [-53, 0, 0, 0, 30, 52, 55, 56, 57, 61, 65, 73, 74, 79, 80, 85, 90, 97, 122, 127, 133, 137, 144, 153, 155, 157, 160, 166, 168, 181, 181, 182, 186, 196, 208, 228, 241, 253, 258, 276, 277, 286, 299, 320, 322, 327, 335, 339, 358, 364, 373, 476, 480, 491, 496, 504, 516, 555, 559, 571], "ζ = 1/4*": [-38, 24, 29, 32, 44, 50, 51, 52, 56, 56, 58, 64, 69, 85, 86, 94, 95, 97, 123, 123, 127, 135, 135, 148, 148, 149, 156, 158, 166, 174, 177, 181, 181, 191, 206, 225, 257, 261, 273, 274, 276, 290, 294, 312, 331, 352, 361, 366, 367, 372, 380, 446, 477, 478, 485, 486, 551, 555, 558, 571], "ζ = 1/2": [29, 29, 35, 35, 36, 36, 45, 45, 61, 61, 67, 67, 74, 74, 84, 84, 117, 117, 120, 120, 122, 122, 129, 129, 136, 136, 158, 158, 171, 171, 173, 173, 185, 185, 209, 209, 271, 271, 276, 276, 292, 292, 292, 292, 359, 359, 376, 376, 387, 387, 435, 435, 436, 436, 484, 484, 556, 556, 569, 569]}}, "density_of_states": {"bin_width_cm-1": 40, "percent_of_modes": [5, 16, 10, 15, 10, 4, 7, 6, 4, 6, 3, 4, 3, 4, 3], "percent_imaginary": 1.3}, "mean_frequency_cm-1": null, "zero_point_energy_meV_per_atom": null, "vibrational_entropy_J_per_K_mol_atoms": null, "isochoric_heat_capacity_J_per_K_mol_atoms": null}, "ground_state": {"method": "r²SCAN", "program": "our DFT code", "energy_above_hull_meV_per_atom": 59, "magnetic_order": "none"}, "notes_on_the_results": {"notes": ["There are imaginary modes at 4 of the 8 wavevectors that were calculated. The lowest calculated mode is 53i cm⁻¹ at Γ. It has 66% of its kinetic energy on O and 34% on Pb, and moves the atoms mostly along b. O moves furthest. So the crystal would distort at 0 K, unless zero-point motion prevents it. Heat can make such a structure stable, which harmonic phonons can't show.", "The optical frequencies at Γ are without the shift of the longitudinal modes, which takes none above the highest.", "The sums over the modes don't count as values, since they need every mode to be real. With every imaginary mode, which is 1.3% of all, taken as a real one of the same size, the sums over the zone give a mean frequency of 223 cm⁻¹, a zero-point energy of 41.5 meV per atom, and at 298 K an entropy of 32.8 and a heat capacity of 22.0 J/(K·mol of atoms). The lowest gap in the spectrum runs from 504 to 516 cm⁻¹.", "The remaining notes are on the crystal's structure and ground state.", "Another structure of this formula, one from the Materials Project in space group P2_1/c, lies 50 meV per atom below the crystal.", "At its size, the gap in r²SCAN is typically 20 to 40% too narrow, by our tests, and can be under half the real one."]}, "run_times": {"this_property": ["Our DFT code, r²SCAN single point, 81 runs: from 13 s (20 atoms, 192 k-points) to 80 s (40 atoms, 96 k-points) on 16 vCPUs (AMD EPYC), summing to 66 min.", "Our DFT code, r²SCAN DFPT permittivity and Born charges with their ground state (20 atoms, 144 k-points, further k-points of its own for the field's response): 57 s on 16 vCPUs (AMD EPYC).", "phonopy, phonon spectrum and thermal properties from given force constants (20 atoms): 5 s on 4 vCPUs (AMD EPYC).", "phonopy, phonon density of states from given force constants (20 atoms): 3 s on 4 vCPUs (AMD EPYC).", "phonopy, phonon dispersion from given force constants (20 atoms): 2 s on 4 vCPUs (AMD EPYC).", "Together these used 18 vCPU-hours."]}}